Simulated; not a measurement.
{"material": "amorphous SiO₂/largely crystalline HfO₂ with an oxide layer of 75% Sr and 25% Zr", "family": "dipole layers between amorphous silica and largely crystalline hafnia", "design": {"dopant": "Sr", "codopant": "Zr", "share": 25}, "added_cations_1e14_per_cm2": {"Sr": 5.44, "Zr": 1.81}, "method": "Learned potentials made this structure. NEP89 quenched the two films, and PET-MAD relaxed them, and then, with every mass set to 25 u, melted the middle of the stack at 5000 K, held it at 3200 K for 4.5 ps, cooled it to 1400 K in 9 ps and then to 100 K, and relaxed it. r²SCAN at 500 eV (PAW, Γ point, dipole correction) then relaxed it for up to 12 steps, towards 0.12 eV/Å. Atoms tagged 0 stayed where the potentials put them, and those tagged 2 moved as one body. The undoped stacks' and crystalline oxides' values were calculated beforehand in the DFT code, with the same PAW files. A threshold shift is the vacuum step of a blank, which is the same stack with a layer of HfO₂, less this stack's.", "check_against_measurements": "This method missed its check: for six elements, differences between mean shifts were 0.32 V off, where 0.25 was allowed and predicting no change gives 0.44. That supports a large change's direction, and not its size. The other quantities are unchecked. Measured with Sr alone, in other stacks: the most negative of five caps of unknown dose (Kirsch et al., Applied Physics Letters, 2008), whose shifts were 0.25 to 0.6 V in size (Sivasubramani et al., VLSI Symposium 2007). No measured shift was compared for Zr.", "limits": "There is no silicon channel, gate metal or fixed charge, and the layer was put at the interface by hand. The potentials have no explicit long-range electrostatics. PET-MAD's energies favour large dipoles more than r²SCAN's do, so it probably exaggerates differences between layers. The slab's free faces can set its gap. The melt's height is fixed by an assumed volume for each oxide, which the added thickness mostly repeats.", "note": "This is one small glass. Its step scatters from glass to glass by 0.6 to 1.2 V, depending on the layer, so only the mean of many is a prediction. A state's shares are as the DFT code divides it among the atoms, and another division would give other shares.", "zero_of_the_shifts": "The blank only adds HfO₂ to HfO₂, which should shift nothing, yet its vacuum step lies 0.26 ± 0.05 V from that of the stack with no layer, for an unknown cause. So the zero of these shifts is unsure by about that much, and those from the blank were mostly more negative than the measured ones.", "threshold_shift_of_all_cells_V": {"mean": -1.057, "standard_error": 0.075, "cells": 128, "mean_from_the_stack_with_no_layer": -0.793}, "r2SCAN": {"vacuum_step_hafnia_less_silica_eV": 0.669, "slab_gap_eV": 3.448, "highest_filled_state_shares": {"O": 0.96, "Si": 0.0, "Hf": 0.04, "Sr": 0.0, "Zr": 0.0}, "lowest_empty_state_shares": {"O": 0.71, "Si": 0.25, "Hf": 0.01, "Sr": 0.03, "Zr": 0.0}, "threshold_shift_V": -1.676, "largest_force_left_eV_per_angstrom": 0.085, "dopants": {"Sr": {"effective_coordination_number": 5.4, "oxygen_bond_angstrom": 2.537, "share_of_its_oxygens_on_Si": 0.53, "share_of_its_oxygens_on_Hf": 0.56}, "Zr": {"effective_coordination_number": 5.2, "oxygen_bond_angstrom": 2.095, "share_of_its_oxygens_on_Si": 0.27, "share_of_its_oxygens_on_Hf": 0.64}}, "Si_O_Si_bridges": 40, "oxygens_on_one_Si": 16, "O_O_bonds": 0}, "structure_from_the_learned_potentials": {"cell_angstrom": [10.5, 10.5, 29.0], "elements": "O Si O Si O O O O O O Si O Si O O O O Si O Si O O O Si O O Si O O O O Si Si Si O O Si O Si O O O O O O O Si Si Si O Si O Si Si O Si O O O O Si O Si Si O O O O O O Si O O Hf O O Hf Hf Hf Hf O Hf O O Hf O Hf Hf Hf Hf O Hf O O O Hf O O Hf Hf O O O O O O O O O O O Hf Hf O O O O O Hf O Hf Hf O Hf Hf O O O Hf O O O O O O O Hf O O O O O O O O Sr O O O Sr Sr Sr O O O O O Zr Sr O Zr Sr", "tags": "011100111010010010100100011001100000111000110001110100000111101111111011211212222112122221111221122112222122121211212221211211122221121111121211111111111111111111", "positions_angstrom": [[3.092, 1.121, 7.617], [2.799, 9.178, 10.549], [5.212, 5.766, 10.0], [5.727, 9.215, 10.727], [2.183, 6.984, 5.826], [3.866, 6.94, 7.867], [1.836, 2.26, 9.605], [1.657, 8.006, 10.556], [2.654, 1.714, 12.16], [9.058, 6.115, 8.535], [2.313, 0.432, 13.124], [5.565, 9.463, 7.459], [1.804, 0.98, 8.583], [9.247, 4.004, 10.199], [3.583, 2.873, 5.803], [0.832, 9.074, 6.465], [8.27, 1.584, 10.508], [8.568, 6.41, 7.025], [2.188, 10.174, 9.467], [7.041, 9.083, 8.02], [3.903, 4.361, 8.1], [1.865, 7.794, 14.453], [1.005, 6.893, 8.138], [4.42, 4.039, 6.586], [9.868, 6.897, 6.136], [5.413, 0.251, 10.7], [6.602, 1.571, 15.045], [9.535, 0.22, 5.456], [8.294, 2.97, 8.086], [0.262, 1.154, 11.168], [6.128, 8.588, 12.197], [8.001, 0.454, 5.989], [0.483, 0.132, 6.191], [3.167, 1.306, 6.012], [6.786, 10.088, 5.251], [8.024, 4.979, 6.402], [5.996, 4.592, 14.104], [8.84, 7.54, 17.5], [9.097, 5.603, 10.038], [7.524, 7.674, 7.267], [7.779, 2.079, 5.811], [0.487, 0.898, 7.638], [6.878, 8.801, 9.603], [10.468, 6.261, 10.61], [7.997, 10.326, 7.518], [5.934, 3.531, 6.793], [3.774, 6.914, 6.222], [8.115, 2.954, 9.698], [1.389, 2.373, 11.191], [0.806, 0.322, 13.666], [7.532, 3.424, 6.734], [5.821, 4.702, 12.411], [3.947, 5.738, 8.973], [5.308, 9.598, 5.862], [4.627, 8.132, 5.511], [0.841, 7.464, 6.614], [4.285, 0.281, 5.444], [6.666, 3.586, 10.218], [4.242, 8.49, 10.359], [8.875, 10.073, 12.144], [9.248, 1.089, 11.75], [4.343, 5.45, 5.758], [1.297, 6.676, 9.711], [6.346, 5.055, 10.9], [7.732, 5.927, 10.886], [9.1, 9.887, 15.097], [0.988, 3.732, 11.841], [2.585, 5.725, 9.862], [9.146, 2.09, 13.027], [1.712, 0.873, 5.38], [1.204, 6.892, 15.674], [2.65, 9.635, 12.121], [3.803, 3.196, 21.742], [5.927, 9.494, 16.846], [10.185, 10.31, 18.726], [9.004, 8.442, 23.696], [9.647, 9.347, 16.944], [10.301, 3.191, 23.325], [2.389, 8.444, 22.224], [5.053, 3.192, 23.326], [6.524, 10.192, 21.934], [2.418, 9.683, 16.025], [5.738, 0.868, 16.237], [9.053, 6.691, 21.739], [8.44, 10.143, 19.669], [9.004, 1.444, 23.696], [10.3, 6.691, 23.324], [10.302, 10.191, 23.325], [7.638, 1.442, 22.221], [7.848, 6.359, 16.134], [0.134, 3.187, 15.3], [3.413, 3.184, 19.436], [4.659, 4.187, 18.166], [9.053, 10.19, 21.739], [3.755, 8.444, 23.7], [4.2, 5.626, 16.906], [0.096, 7.842, 19.815], [3.754, 4.948, 23.701], [2.388, 4.945, 22.225], [1.806, 6.792, 19.514], [2.528, 4.956, 20.148], [0.945, 4.942, 23.747], [3.754, 1.445, 23.699], [9.004, 4.943, 23.697], [1.276, 6.694, 21.936], [8.579, 4.824, 17.153], [9.054, 3.192, 21.738], [6.197, 8.441, 23.745], [4.694, 1.63, 19.427], [6.526, 3.191, 21.936], [0.998, 8.22, 16.711], [5.052, 10.191, 23.326], [9.864, 1.414, 14.864], [7.728, 8.282, 20.078], [6.196, 1.441, 23.747], [8.053, 1.966, 15.616], [1.275, 3.192, 21.937], [1.275, 10.194, 21.936], [7.639, 4.942, 22.221], [5.253, 9.285, 18.715], [2.388, 1.443, 22.225], [9.09, 6.652, 19.444], [2.004, 3.11, 17.928], [7.638, 8.442, 22.222], [3.788, 10.344, 19.572], [7.672, 1.33, 20.099], [3.418, 6.771, 18.271], [3.803, 10.193, 21.741], [5.052, 6.691, 23.325], [6.524, 6.691, 21.934], [3.804, 6.695, 21.741], [7.686, 5.253, 20.024], [4.131, 8.713, 16.106], [0.946, 8.442, 23.749], [7.812, 9.95, 17.687], [2.191, 1.41, 20.016], [1.002, 1.366, 18.296], [6.106, 6.39, 17.133], [9.94, 2.612, 18.079], [0.946, 1.441, 23.749], [8.798, 7.52, 13.461], [6.196, 4.941, 23.747], [2.704, 8.56, 20.128], [2.712, 0.036, 17.796], [4.81, 5.448, 14.786], [7.325, 3.217, 18.675], [10.291, 6.106, 15.474], [0.269, 5.619, 18.641], [6.771, 8.321, 15.338], [0.254, 8.528, 12.638], [4.353, 7.834, 13.832], [5.494, 6.942, 19.686], [0.602, 0.461, 16.39], [5.856, 2.98, 14.437], [2.206, 5.716, 16.175], [6.609, 0.567, 13.776], [3.248, 0.181, 14.407], [0.082, 4.24, 17.104], [9.865, 4.587, 13.399], [7.455, 5.141, 14.484], [7.682, 9.065, 13.588], [5.318, 1.949, 12.108]]}, "structure_after_r2SCAN": {"cell_angstrom": [10.5, 10.5, 29.0], "elements": "O Si O Si O O O O O O Si O Si O O O O Si O Si O O O Si O O Si O O O O Si Si Si O O Si O Si O O O O O O O Si Si Si O Si O Si Si O Si O O O O Si O Si Si O O O O O O Si O O Hf O O Hf Hf Hf Hf O Hf O O Hf O Hf Hf Hf Hf O Hf O O O Hf O O Hf Hf O O O O O O O O O O O Hf Hf O O O O O Hf O Hf Hf O Hf Hf O O O Hf O O O O O O O Hf O O O O O O O O Sr O O O Sr Sr Sr O O O O O Zr Sr O Zr Sr", "tags": "011100111010010010100100011001100000111000110001110100000111101111111011211212222112122221111221122112222122121211212221211211122221121111121211111111111111111111", "positions_angstrom": [[3.092, 1.121, 7.617], [2.825, 9.189, 10.51], [5.231, 5.808, 9.949], [5.713, 9.244, 10.672], [2.183, 6.984, 5.826], [3.866, 6.94, 7.867], [1.871, 2.32, 9.506], [1.68, 8.018, 10.529], [2.667, 1.775, 12.011], [9.058, 6.115, 8.535], [2.335, 0.52, 13.006], [5.565, 9.463, 7.459], [1.804, 0.98, 8.583], [9.241, 4.019, 10.205], [3.583, 2.873, 5.803], [0.832, 9.074, 6.465], [8.216, 1.595, 10.461], [8.568, 6.41, 7.025], [2.17, 10.17, 9.441], [7.041, 9.083, 8.02], [3.903, 4.361, 8.1], [1.963, 7.85, 14.299], [1.005, 6.893, 8.138], [4.42, 4.039, 6.586], [9.868, 6.897, 6.136], [5.354, 0.268, 10.587], [6.653, 1.622, 14.906], [9.535, 0.22, 5.456], [8.294, 2.97, 8.086], [0.247, 1.271, 10.994], [6.13, 8.643, 12.128], [8.001, 0.454, 5.989], [0.483, 0.132, 6.191], [3.167, 1.306, 6.012], [6.786, 10.088, 5.251], [8.024, 4.979, 6.402], [6.021, 4.621, 13.997], [8.908, 7.634, 17.282], [9.104, 5.619, 10.037], [7.524, 7.674, 7.267], [7.779, 2.079, 5.811], [0.487, 0.898, 7.638], [6.897, 8.812, 9.592], [10.473, 6.282, 10.601], [7.997, 10.326, 7.518], [5.934, 3.531, 6.793], [3.774, 6.914, 6.222], [8.106, 2.978, 9.687], [1.404, 2.453, 11.081], [0.816, 0.419, 13.477], [7.532, 3.424, 6.734], [5.798, 4.713, 12.32], [3.947, 5.738, 8.973], [5.308, 9.598, 5.862], [4.627, 8.132, 5.511], [0.841, 7.464, 6.614], [4.285, 0.281, 5.444], [6.657, 3.631, 10.137], [4.251, 8.476, 10.304], [8.941, 10.101, 12.008], [9.271, 1.128, 11.652], [4.343, 5.45, 5.758], [1.306, 6.682, 9.712], [6.354, 5.084, 10.844], [7.734, 5.953, 10.859], [9.19, 9.936, 14.924], [1.048, 3.826, 11.72], [2.592, 5.726, 9.863], [9.178, 2.151, 12.904], [1.712, 0.873, 5.38], [1.282, 6.972, 15.518], [2.695, 9.693, 12.055], [3.892, 3.356, 21.52], [6.017, 9.554, 16.697], [10.262, 10.472, 18.514], [9.092, 8.602, 23.475], [9.737, 9.434, 16.786], [10.389, 3.351, 23.103], [2.478, 8.604, 22.002], [5.141, 3.352, 23.104], [6.612, 10.352, 21.713], [2.51, 9.776, 15.886], [5.787, 0.914, 16.085], [9.141, 6.85, 21.517], [8.528, 10.297, 19.469], [9.092, 1.604, 23.475], [10.389, 6.851, 23.103], [10.39, 10.35, 23.104], [7.726, 1.601, 21.999], [7.916, 6.44, 15.951], [0.2, 3.291, 15.112], [3.482, 3.319, 19.265], [4.759, 4.324, 18.032], [9.141, 10.35, 21.518], [3.843, 8.604, 23.478], [4.262, 5.712, 16.754], [0.164, 8.015, 19.564], [3.842, 5.108, 23.479], [2.476, 5.104, 22.003], [1.877, 6.956, 19.307], [2.61, 5.111, 19.923], [1.033, 5.102, 23.525], [3.842, 1.605, 23.477], [9.092, 5.103, 23.476], [1.364, 6.853, 21.714], [8.662, 4.921, 16.942], [9.142, 3.352, 21.516], [6.286, 8.601, 23.523], [4.766, 1.769, 19.219], [6.614, 3.351, 21.714], [1.096, 8.295, 16.556], [5.14, 10.351, 23.104], [9.924, 1.518, 14.744], [7.812, 8.428, 19.853], [6.285, 1.601, 23.526], [8.104, 2.023, 15.475], [1.363, 3.352, 21.716], [1.364, 10.354, 21.715], [7.727, 5.101, 21.999], [5.331, 9.39, 18.549], [2.476, 1.603, 22.003], [9.16, 6.798, 19.257], [2.088, 3.249, 17.713], [7.726, 8.602, 22.0], [3.884, 10.481, 19.384], [7.756, 1.477, 19.876], [3.489, 6.911, 18.057], [3.892, 10.353, 21.519], [5.14, 6.851, 23.103], [6.612, 6.851, 21.712], [3.892, 6.854, 21.519], [7.743, 5.41, 19.805], [4.218, 8.808, 15.918], [1.034, 8.602, 23.527], [7.902, 10.038, 17.485], [2.264, 1.557, 19.804], [1.104, 1.494, 18.083], [6.166, 6.494, 16.946], [10.033, 2.72, 17.857], [1.034, 1.601, 23.527], [8.801, 7.546, 13.305], [6.285, 5.1, 23.525], [2.775, 8.714, 19.904], [2.804, 0.161, 17.611], [4.832, 5.488, 14.653], [7.382, 3.36, 18.486], [10.361, 6.23, 15.267], [0.334, 5.748, 18.454], [6.829, 8.385, 15.175], [0.29, 8.575, 12.606], [4.409, 7.824, 13.718], [5.571, 7.031, 19.497], [0.695, 0.549, 16.188], [5.883, 3.019, 14.329], [2.242, 5.77, 16.033], [6.67, 0.64, 13.62], [3.272, 0.343, 14.287], [0.199, 4.359, 16.938], [9.9, 4.679, 13.271], [7.479, 5.188, 14.323], [7.734, 9.124, 13.47], [5.304, 1.979, 12.011]]}, "run_times": ["melt and quench of 2 cells with the learned potential PET-MAD, 64 runs (162 atoms): 3,407 to 6,170 s each on 4 vCPUs (AMD EPYC).", "r²SCAN relaxation, 128 runs (162 atoms): 111 to 1,262 s each on 16 vCPUs (AMD EPYC, Intel Xeon).", "HSE06 single point, 4 runs (162 atoms): 439 to 702 s each on 16 vCPUs (AMD EPYC)."]}